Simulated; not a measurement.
{"film": "organosilicate glass (SiCOH) with one methyl group to each Si", "guest": "Ba", "method": "Plane-wave PAW DFT in our DFT code, at Γ, in fixed periodic cells with one added atom of the guest. Many starts were proposed by a learned potential, and r²SCAN found every structure here, with a cutoff of 330 eV, coarse grids and a held total spin. Energies are single points at those structures, with a free spin and the program's search for lower electronic states, in r²SCAN, r²SCAN+rVV10 and PBEsol at 570 eV, and in HSE06 and DD-PBE0 at 510 eV. (The cutoffs are smooth, and the program's warnings quote their upper ends, 10% higher.) Another method may prefer another site, spin or path than r²SCAN's. DD-PBE0 is PBE0 with 1/ε∞ of exact exchange, here 0.47. A full shell with a wide gap was tested for a magnetic state only in r²SCAN. There is no spin–orbit coupling, and no thermal or zero-point term. A cell's highest filled and lowest empty Kohn–Sham levels are given where they lie at the guest, shifted for its images, which can put them outside the gap.", "cells": "The film is modelled by 5 periodic cells, with no surface, which were chosen from 12 for a low energy and a wide gap. Each was built from chosen groups, with no dangling bond, by Wooten, Winer and Weaire's bond switching on our own rough springs, at a chosen 1.3 g/cm³, so its chemistry is assumed, and a deposited film has more defects. The learned potential PET-MAD-S 1.6 then relaxed each, with or without a brief anneal, and kept whichever of 70 or more local disturbances lowered it, and r²SCAN+rVV10 relaxed it to zero stress. This record uses 3 of them.", "check_against_measurements": "We found no measured energy of solution or charge level to check these against. Ten ions' bonds in silica, two silicate glasses and As₂Se₃ were a mean of 3.7% from those in X-ray absorption, and mostly too long, which missed our mark of 3%. The measured ions have compensating charges nearby, which these lack, and six are in a glass of another composition.", "known_errors": "Cells scatter by a median 0.14 eV, and in 10 trials another seed's first search moved the stablest energy by a mean of 0.15 eV (each about 6% of a typical one), and at worst by 0.65 eV. In cells four times as large, 9 energies at charge +1 moved by a mean of 0.02 eV (about 1%), 16 at +2 by 0.10 eV (2%), and 10 at higher charges by 0.25 eV (5%), and at worst by 0.53 eV. About a tenth of charged sites have a potential that is centred away from the guest, and can be further off. VASP's r²SCAN, at the same structures, differed from 21 energies of solution by a mean of 0.04 eV (1.5%). A search twice as hard found a site over 0.1 eV lower for 16 of 81 charges, and ended that much higher for 3. Real films have rarer and deeper sites, and other defects, than a few small cells do, and their density may differ.", "film_alone": {"atoms_in_a_cell": {"Si": 22, "C": 22, "O": 33, "H": 66}, "density_g_per_cm3": 1.5, "r²SCAN_permittivity_at_Γ_as_a_median_of_three_cells": {"static": 3.07, "optical": 2.14}, "gap_at_Γ_eV": {"r²SCAN": 6.06, "r²SCAN+rVV10": 5.91, "PBEsol": 5.47, "HSE06": 6.88, "DD-PBE0": 9.55}}, "definitions": "An energy of solution is that of moving one atom from its own crystal (bcc Ba, relaxed in each semilocal method on a dense mesh), or from the vacuum, to the lowest site found in a cell. Any electrons go to or from the middle of that method's gap. A real contact sets another Fermi level, and each eV higher adds the charge × 1 eV, so a negative energy needn't mean that the metal dissolves. A charge is the whole cell's, and needn't be the guest's oxidation state. Its images are corrected by Kumagai and Oba's scheme. Charges from 0 to +2 were tried. A learned potential relaxed over 100 starts in a cell, in its voids and its bonds, and at each charge r²SCAN relaxed the lowest few and some others. The guest replaces no atom, so a slow reaction with the film could end lower. A charge has values only if r²SCAN leaves no loose electron, hole or spin in the film in at least half of the cells, though the film's own bonds may take up or give a pair of electrons. A level under 0 or over the gap lies in a band. Two of the film's atoms count as bonded up to 0.33 Å over their covalent radii's sum, unless both are Si, Ge, B or P and they share two or more N, O or C neighbours. A bond is listed as broken or made only if their distance also changes by over 0.5 Å, and a metal's contacts with metals, Si or Ge aren't listed.", "stablest_charge_at_mid-gap": {"r²SCAN": "+2", "r²SCAN+rVV10": "+2", "PBEsol": "+2", "HSE06": "+2", "DD-PBE0": "+2"}, "its_mean_energy_of_solution_eV": {"from_its_crystal": {"r²SCAN": -1.03, "r²SCAN+rVV10": -1.39, "PBEsol": -0.85}, "from_the_free_atom": {"r²SCAN": -3.04, "r²SCAN+rVV10": -3.58, "PBEsol": -2.97, "HSE06": -2.93, "DD-PBE0": -3.67}}, "references'_moments_μB": {"an_atom_of_its_crystal": {"r²SCAN": 0.0, "r²SCAN+rVV10": 0.1, "PBEsol": 0.0}}, "mean_charge_levels_over_the_valence_edge_eV": {"r²SCAN": {"+2/0": 3.54}, "r²SCAN+rVV10": {"+2/0": 3.55}, "PBEsol": {"+2/0": 3.21}, "HSE06": {"+2/0": 4.17}, "DD-PBE0": {"+2/0": 5.91}}, "methods_agree_on": {"the_stablest_charge": true, "the_sign_from_its_crystal": true, "the_sign_from_the_free_atom": true}, "by_charge": {"0": {"mean_from_its_crystal_eV": {"r²SCAN": -0.02, "r²SCAN+rVV10": -0.21, "PBEsol": 0.1}, "mean_from_the_free_atom_eV": {"r²SCAN": -2.03, "r²SCAN+rVV10": -2.4, "PBEsol": -2.02, "HSE06": -1.47, "DD-PBE0": -1.4}, "r²SCAN_lowest_sites": {"cell 1": {"from_its_crystal_eV": -0.05, "film's_bonds_changed": {"broken": {"Si–O": 1}}, "neighbours_Å": "O 2.35, O 2.71, O 2.79, O 3.00, O 3.01, O 3.10, O 3.24", "guest's_Bader_charge_e": 1.67, "cell's_moment_μB": 0, "highest_filled_level": {"over_the_film's_valence_edge_eV": 3.24, "share_on_the_guest": 0.0}, "atoms_within_3.6_Å_of_the_guest_xyz": "O 0.08 2.12 1.00; O 2.55 -0.80 0.51; O 0.85 -1.05 2.45; O 1.35 -0.58 -2.62; O 1.71 1.78 -1.72; O -2.14 -0.65 -2.14; O -1.58 1.84 -2.15; H -1.81 -2.85 -0.04; H 1.05 -3.25 0.55"}, "cell 2": {"from_its_crystal_eV": 0.41, "film's_bonds_changed": {"broken": {"Si–O": 1}}, "neighbours_Å": "O 2.33, H 2.66, O 2.74, O 2.83, O 3.00, O 3.12, O 3.19", "guest's_Bader_charge_e": 1.66, "cell's_moment_μB": 0, "highest_filled_level": {"over_the_film's_valence_edge_eV": 3.08, "share_on_the_guest": 0.0}, "atoms_within_3.6_Å_of_the_guest_xyz": "O -0.79 -0.74 2.06; H 0.72 -2.00 -1.60; O 2.63 -0.66 0.39; O 2.14 0.78 -1.67; O -2.60 -0.75 -1.28; H -0.95 2.82 0.79; H 2.23 1.48 1.53; H -2.35 1.73 1.09; O 0.27 2.51 -1.84; H -0.27 -3.06 0.78; O -1.07 0.54 -2.95; C 1.76 -1.95 -1.96; H 0.99 2.75 1.76; Si 3.08 -0.65 -1.34; H 1.01 -2.69 1.92; C -2.04 2.75 0.87; Si 1.92 2.35 -1.90"}, "cell 3": {"from_its_crystal_eV": -0.41, "film's_bonds_changed": {"broken": {"Si–O": 1, "C–H": 1}, "made": {"Si–H": 1}}, "neighbours_Å": "O 2.40, O 2.80, C 2.87, O 2.92, O 2.96, H 2.96, O 3.06", "guest's_Bader_charge_e": 1.61, "cell's_moment_μB": 0, "highest_filled_level": {"over_the_film's_valence_edge_eV": 2.82, "share_on_the_guest": 0.07}, "atoms_within_3.6_Å_of_the_guest_xyz": "O -0.82 -1.22 1.90; O -1.32 2.42 0.52; C -1.41 1.40 -2.07; O 0.87 2.17 1.75; O 2.22 -1.87 0.55; H -2.25 -1.82 -0.64; O 2.74 0.52 1.25; H -0.57 1.76 -2.67; Si -2.09 2.61 -0.96; Si -0.57 2.97 1.84; Si -0.55 -2.74 2.25"}}}, "+1": {"mean_from_its_crystal_eV": {"r²SCAN": -0.3, "r²SCAN+rVV10": -0.61, "PBEsol": -0.1}, "mean_from_the_free_atom_eV": {"r²SCAN": -2.31, "r²SCAN+rVV10": -2.81, "PBEsol": -2.22, "HSE06": -1.87, "DD-PBE0": -2.19}, "r²SCAN_lowest_sites": {"cell 1": {"from_its_crystal_eV": -0.35, "charge_correction_in_that_eV": 0.61, "film's_bonds_changed": "none", "neighbours_Å": "O 2.90, H 2.96, H 2.97, O 3.05, O 3.12, O 3.17, O 3.24", "guest's_Bader_charge_e": 1.2, "cell's_moment_μB": 1.0, "guest's_Hirshfeld_moment_μB": 0.51, "highest_filled_level": {"over_the_film's_valence_edge_eV": 3.83, "share_on_the_guest": 0.32}, "atoms_within_3.6_Å_of_the_guest_xyz": "O 2.28 -0.95 -1.53; H -1.54 -1.74 -1.83; H 0.65 -1.26 2.61; O 2.41 1.52 -1.08; O -2.73 -1.17 0.95; O 1.59 -2.74 0.10; H -0.29 2.13 2.33; O 2.44 1.50 1.51; H -2.72 1.08 -1.40; H -1.07 -3.06 -0.72; H -1.01 2.05 -2.58; C -1.90 -2.63 -1.28"}, "cell 2": {"from_its_crystal_eV": -0.14, "charge_correction_in_that_eV": 0.59, "film's_bonds_changed": "none", "neighbours_Å": "H 2.74, O 2.77, O 2.78, H 2.79, H 2.84, O 2.86, O 3.08, O 3.35, O 3.40", "guest's_Bader_charge_e": 1.19, "cell's_moment_μB": 1.0, "guest's_Hirshfeld_moment_μB": 0.46, "atoms_within_3.6_Å_of_the_guest_xyz": "H 1.74 -0.67 2.00; O -0.74 2.55 -0.77; O 0.95 -2.11 -1.54; H -1.47 -1.90 -1.41; H -2.54 -1.26 -0.12; O 0.58 2.43 1.39; O 2.89 0.88 -0.57; C -2.48 -1.58 -1.16; H 2.73 -1.62 0.86; H -2.98 0.49 1.31; C 2.76 -0.83 1.61; O -2.43 1.12 -2.01; O -0.11 -3.37 0.42; O 2.06 -0.11 -2.82; Si -0.24 3.52 0.46; H -1.98 -1.92 2.26"}, "cell 3": {"from_its_crystal_eV": -0.41, "charge_correction_in_that_eV": 0.59, "film's_bonds_changed": "none", "neighbours_Å": "O 2.79, O 2.87, H 2.91, O 2.92, O 2.96, O 2.96, H 3.04", "guest's_Bader_charge_e": 1.2, "cell's_moment_μB": 1.0, "guest's_Hirshfeld_moment_μB": 0.47, "atoms_within_3.6_Å_of_the_guest_xyz": "O -1.57 2.17 0.78; O 1.84 -1.98 0.98; H -1.44 1.29 -2.17; O 2.45 0.41 1.54; O 0.65 2.11 1.96; O -2.15 -1.76 1.04; H -2.70 0.31 -1.36; H 0.73 2.73 -1.48; C -2.45 1.31 -1.72; H 0.36 -0.93 3.16; H 2.91 1.71 -1.03"}}}, "+2": {"mean_from_its_crystal_eV": {"r²SCAN": -1.03, "r²SCAN+rVV10": -1.39, "PBEsol": -0.85}, "mean_from_the_free_atom_eV": {"r²SCAN": -3.04, "r²SCAN+rVV10": -3.58, "PBEsol": -2.97, "HSE06": -2.93, "DD-PBE0": -3.67}, "r²SCAN_lowest_sites": {"cell 1": {"from_its_crystal_eV": -1.19, "charge_correction_in_that_eV": 2.23, "film's_bonds_changed": "none", "neighbours_Å": "O 2.64, O 2.77, O 2.78, O 2.78, O 2.89, O 2.91, O 2.93, O 2.93, O 3.01, O 3.04", "guest's_Bader_charge_e": 1.67, "cell's_moment_μB": 0, "atoms_within_3.6_Å_of_the_guest_xyz": "O -1.45 -0.93 2.00; O 0.45 1.26 -2.43; O 0.90 -0.18 2.62; O 2.29 -0.28 -1.55; O -1.96 0.30 -2.10; O -1.32 2.50 0.69; O -2.58 -1.36 -0.26; O -0.79 -1.96 -2.03; O 2.04 -2.21 0.13; O 2.89 0.04 0.94; Si -2.27 -1.29 -1.87; Si 3.05 -1.02 -0.29; Si -0.64 -0.14 3.20; Si -1.14 1.55 -2.79; Si 2.09 1.06 -2.48; Si -2.71 -1.75 1.33; Si 2.49 0.23 2.54; O -1.14 1.39 3.11"}, "cell 2": {"from_its_crystal_eV": -0.8, "charge_correction_in_that_eV": 2.21, "film's_bonds_changed": "none", "neighbours_Å": "O 2.68, O 2.70, H 2.81, H 2.83, O 2.84, O 2.91, H 2.94, O 2.99, O 3.36", "guest's_Bader_charge_e": 1.72, "cell's_moment_μB": 0, "lowest_empty_level": {"over_the_film's_valence_edge_eV": 3.36, "share_on_the_guest": 0.28}, "atoms_within_3.6_Å_of_the_guest_xyz": "O -0.77 2.48 -0.67; O 0.69 -2.14 -1.48; H 1.63 -0.60 2.21; H -1.68 -1.84 -1.34; O 0.41 2.32 1.58; O 1.68 0.02 -2.38; H -2.71 -1.12 -0.04; O 2.77 1.07 -0.35; H 2.50 -1.53 0.95; C 2.60 -0.77 1.73; C -2.68 -1.48 -1.07; O -0.28 -3.31 0.55; O -2.60 1.20 -1.88; Si 1.18 -1.45 -2.91; H -3.13 0.54 1.49; Si -0.33 3.45 0.61"}, "cell 3": {"from_its_crystal_eV": -1.11, "charge_correction_in_that_eV": 2.18, "film's_bonds_changed": "none", "neighbours_Å": "O 2.75, O 2.82, O 2.82, O 2.82, O 2.88, H 2.98, H 3.06, O 3.08", "guest's_Bader_charge_e": 1.72, "cell's_moment_μB": 0, "atoms_within_3.6_Å_of_the_guest_xyz": "O 0.09 1.25 -2.44; O -0.78 2.68 0.40; O 2.10 1.62 -0.95; O -0.55 -1.16 -2.51; O 2.18 1.08 1.54; H 0.48 -2.58 1.43; H 2.12 -1.95 1.02; O -3.04 -0.05 -0.50; H -1.94 -1.14 2.23; H 2.34 -1.68 -1.33; H -0.42 1.14 3.19; Si -0.88 0.24 -3.31; C 1.55 -2.62 1.66; Si 1.30 2.32 -2.23; H -1.06 -3.28 -0.65; Si 2.87 2.07 0.42"}}}}, "run_times": ["the guest's starting places, by geometry alone, 3 runs: 50 to 61 s each on 4 vCPUs (Intel Xeon).", "relaxations with a learned potential, and not DFT, 18 runs (144 atoms): 6 to 48 s each on one shared H100.", "relaxations at each charge, in r²SCAN at the searches' cutoff, in our DFT code, 3 runs (144 atoms): 1,246 to 1,853 s each on 8 vCPUs (AMD EPYC).", "single points in r²SCAN, then r²SCAN+rVV10, then PBEsol, with the search for lower states, in our DFT code, 12 runs (143 to 144 atoms): 48 to 581 s each on 8 vCPUs (AMD EPYC, Intel Xeon).", "single points in HSE06, then DD-PBE0, with the search for lower states, in our DFT code, 3 runs (143 atoms): 13 to 17 s each on one H200.", "single points in HSE06, then DD-PBE0, with the search for lower states, in our DFT code, 9 runs (144 atoms): 14 to 32 s each on one H100.", "relaxations of the film with the guest taken out, in r²SCAN at the searches' cutoff, in our DFT code, 3 runs (143 atoms): 438 to 726 s each on 4 vCPUs (AMD EPYC 9755, Intel Xeon).", "single points in r²SCAN, with the search for lower states, in our DFT code, 2 runs (143 atoms): 94 to 113 s each on 8 vCPUs (Intel Xeon).", "the free atom in r²SCAN, in our DFT code (1 atoms): 441 s on 8 vCPUs (AMD EPYC).", "the free atom in r²SCAN+rVV10, in our DFT code (1 atoms): 303 s on 8 vCPUs (AMD EPYC).", "the free atom in PBEsol, in our DFT code (1 atoms): 15 s on 8 vCPUs (AMD EPYC).", "the free atom in HSE06, in our DFT code (1 atoms): 33 s on 8 vCPUs (AMD EPYC).", "the free atom in DD-PBE0, in our DFT code (1 atoms): 110 s on 8 vCPUs (AMD EPYC).", "the guest's own crystal, relaxed in r²SCAN, in our DFT code (1 atoms): 53 s on 8 vCPUs (AMD EPYC).", "the guest's own crystal, relaxed in r²SCAN+rVV10, in our DFT code (1 atoms): 241 s on 8 vCPUs (AMD EPYC).", "the guest's own crystal, relaxed in PBEsol, in our DFT code (1 atoms): 17 s on 8 vCPUs (AMD EPYC)."]}